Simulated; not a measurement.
{"formula": "Fe2IrPt9", "space_group": "P4/mmm", "property": "Mössbauer parameters", "of": {"nucleus": "193Ir"}, "method": {"name": "r²SCAN", "program": "dft", "known_error": "These runs use the DFT code's usual PAW data, as the ground state did."}, "notes": ["The hyperfine field rests on the calculated magnetic order, leaves out its orbital and dipolar parts, which can be as large, and isn't given as a value. It has hardly been tested at this nucleus, and may be several times off.", "Spin–orbit coupling is left out, which can move the gradients at and beside Ir and Pt. In our tests it moved some heavy elements' by next to nothing, and Bi's in Bi₂Se₃ by over half.", "The gradients are those of the magnetic state, whose order, uneven filling of the orbitals or slight distortion can give a site a gradient or an asymmetry that the structure's symmetry forbids.", "The remaining notes are on the crystal's structure and ground state.", "r²SCAN puts the magnetic metals Cr, Fe and Co too low in energy beside many of their compounds, so one that has been made can seem unstable, most of all where that element is among its competing phases.", "r²SCAN can give a metal moments that are too large, or that the real one lacks, and can choose the wrong order."], "values": {"sites": {"Ir": {"isomer_shift_mm_per_s": -0.74, "quadrupole_splitting_mm_per_s": 0.75, "Vzz_1e21_V_per_m2": 4.87, "asymmetry": 0.01, "Vzz_axis": "along c", "contact_hyperfine_field_T": null}}}, "structure": {"cell": {"a": 3.897, "c": 11.673}, "sites": [["Fe", "2g", 0, 0, 0.3326], ["Ir", "1a", 0, 0, 0], ["Pt", "1c", 0.5, 0.5, 0], ["Pt", "2e", 0, 0.5, 0.5], ["Pt", "2h", 0.5, 0.5, 0.3357], ["Pt", "4i", 0, 0.5, 0.1702]], "relaxed_in": "r²SCAN", "starting_structure": "a calculated one from the Alexandria database"}, "ground_state": {"method": "r²SCAN", "program": "dft", "energy_above_hull_meV_per_atom": 56, "magnetic_order": "antiferromagnetic"}, "notes_on_the_results": {"notes": ["The parameters are for atoms at rest. Velocities are for the γ ray of 73 keV. The splitting has the sign of eQVzz, for the ground level's tabulated quadrupole moment Q of +751 mb (Stone, IAEA, INDC(NDS)-0833, 2021).", "At Ir, a coarser mesh of k-points changes the quadrupole splitting by 0.09 mm/s.", "At Ir the calculation gives a contact hyperfine field of size 15.6 T.", "By Löwdin's projections in the DFT code, Ir's d orbitals hold 7.94 electrons, and dxy + dx²−y² − (dxz + dyz)/2 − dz² is +0.04, with z along the axis of Vzz. These counts move charge from anions to cations, so they compare only between sites with like neighbours, and to about 0.03 electron. A positive imbalance makes Vzz more positive, but uneven p orbitals, which aren't counted, often outweigh it.", "The isomer shift is against Ir metal, from the density at the nucleus by a straight line that is fitted to the measured shifts of 7 sites. So few sites make the known error itself unsure, and five of them are complex ions, which we calculated in salts of our own choice."]}, "run_times": {"this_property": ["r²SCAN single point with electric field gradients (24 atoms, 528 k-points, spin-polarised): 4.9 min on 16 vCPUs (Intel Xeon).", "r²SCAN single point with electric field gradients on a coarser k-mesh as a check (24 atoms, 320 k-points, spin-polarised): 4.6 min on 16 vCPUs (Intel Xeon).", "r²SCAN single point (24 atoms, 400 k-points, spin-polarised): 2.7 min on 16 vCPUs (Intel Xeon).", "Together these used 3.3 vCPU-hours."]}}